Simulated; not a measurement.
{"formula": "EuDy2S4", "space_group": "Pnma", "property": "Mössbauer parameters", "of": {"nucleus": "151Eu"}, "method": {"name": "r²SCAN", "program": "our DFT code", "known_error": "In our tests its isomer shifts missed 26 measured ones by 1.3 mm/s on average, of a range of 14."}, "notes": ["The parameters are for atoms at rest. Velocities are for the γ ray of 21.54 keV. The coupling is eQVzz, for the ground level's tabulated quadrupole moment Q of +903 mb (Stone, IAEA, INDC(NDS)-0833, 2021).", "Spin–orbit coupling is left out, which can move the gradients at and beside Eu. In our tests it moved some heavy elements' by next to nothing, and Bi's in Bi₂Se₃ by over half.", "The gradients are those of the magnetic state, whose order, uneven filling of the orbitals or slight distortion can give a site a gradient or an asymmetry that the structure's symmetry forbids.", "The remaining notes are on the crystal's structure and ground state.", "Dy is calculated as trivalent, with its 4f electrons held in the core, so their moment and levels are left out. Its PAW file is pslibrary's, regenerated with an added f projector that was set by agreement with VASP.", "r²SCAN can make the volume of a compound of divalent Eu 5% too small.", "r²SCAN puts europium's filled 4f states too high, so the real gap may be much wider than r²SCAN's.", "r²SCAN can choose the wrong magnetic order, or give one to a crystal that really has none."], "caution": "The crystal's structure or ground state is in some doubt; see the notes after the results.", "structure": {"cell": {"a": 11.885, "b": 3.965, "c": 14.248}, "sites": [["Eu", "4c", 0.2432, 0.25, 0.1617], ["Dy", "4c", 0.0693, 0.25, 0.3896], ["Dy", "4c", 0.0813, 0.25, 0.8994], ["S", "4c", 0.0869, 0.25, 0.5797], ["S", "4c", 0.2919, 0.25, 0.8212], ["S", "4c", 0.3673, 0.25, 0.5281], ["S", "4c", 0.478, 0.25, 0.2843]], "relaxed_in": "r²SCAN", "starting_structure": "a calculated one from the Materials Project"}, "values": {"sites": {"Eu": {"isomer_shift_mm_per_s": -12.6, "quadrupole_coupling_mm_per_s": -2.67, "Vzz_1e21_V_per_m2": -2.12, "asymmetry": 0.4, "Vzz_axis": "along b"}}}, "ground_state": {"method": "r²SCAN", "program": "our DFT code", "energy_above_hull_meV_per_atom": 0, "magnetic_order_without_the_4f_moments_of_Dy": "antiferromagnetic", "kind_of_order_is_decided_in_this_method": false}, "notes_on_the_results": {"notes": ["No hyperfine field is given, since in our tests at Eu and Gd its contact part was 3 to 8 times the whole measured field.", "The isomer shift is against EuF₃, from the density at the nucleus by a straight line that is fitted to the measured shifts of 26 sites. It spreads the shifts of Eu(II) about half as widely again as they are measured. For Eu(III) it has held only in oxides and a fluoride. Beside Cl and Br, r²SCAN left that ion partly divalent, and its shift 4 mm/s too low. We haven't compared this nucleus's calculated couplings with measured ones. Any hyperfine field from the 4f moments of Dy is left out.", "The remaining notes are on the crystal's structure and ground state.", "Learned potentials relaxed some other structures of this formula and put them higher, and DFT didn't calculate them, so one may still be lower.", "The magnetic order is undecided, since the lowest states are too close to rank with confidence."]}, "run_times": {"this_property": ["Our DFT code, r²SCAN single point with electric field gradients (28 atoms, 56 k-points, spin-polarised): 92 s on 16 vCPUs (AMD EPYC)."]}}